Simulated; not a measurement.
{"formula": "Sc3AgZn8", "space_group": "P3m1", "property": "plasma frequency and Fermi velocity", "method": {"name": "r²SCAN", "program": "The DFT code and BoltzTraP2 26.3.1", "known_error": "In our tests on 28 metals, its plasma frequencies missed the measured ones by 13% in the median and were mostly too high, most of all in the magnets Fe and FeSn, at 1.7 and 2.6 times the measured."}, "notes": ["BoltzTraP2 interpolated the bands from 2460 irreducible k-points. The sums over the Fermi surface are at 300 K, without spin–orbit coupling. The plasma frequency is Drude's, unscreened. All electrons are taken to have one mean free path λ, which isn't calculated. Correlations that make electrons heavier are left out."], "structure": {"cell": {"a": 5.147, "c": 8.415}, "sites": [["Sc", "1a", 0, 0, 0], ["Sc", "1a", 0, 0, 0.3773], ["Sc", "1b", "1/3", "2/3", 0.5081], ["Ag", "1b", "1/3", "2/3", 0.8749], ["Zn", "1c", "2/3", "1/3", 0.4478], ["Zn", "1c", "2/3", "1/3", 0.9422], ["Zn", "3d", 0.4965, 0.5035, 0.1923], ["Zn", "3d", 0.837, 0.163, 0.6913]], "relaxed_in": "r²SCAN", "starting_structure": "a calculated one from the Alexandria database"}, "values": {"plasma_frequency_eV": 2.83, "rms_fermi_velocity_1e5_m_per_s": 2.93, "resistivity_times_mean_free_path_1e-16_ohm_m2": 19.5, "lowest_plasma_frequency_eV": 2.32, "highest_plasma_frequency_eV": 3.06, "resistivity_times_mean_free_path_along_best_axis_1e-16_ohm_m2": 17.2, "resistivity_times_mean_free_path_along_worst_axis_1e-16_ohm_m2": 26.3}, "ground_state": {"method": "r²SCAN", "program": "dft", "energy_above_hull_meV_per_atom": 18, "magnetic_order": "none"}, "notes_on_the_results": {"notes": ["The plasma frequency is 3.06 eV in the ab plane and 2.32 along c, with a root mean square of 2.83. On their own k-mesh, these sums have 0.57 states per eV and atom at the Fermi level.", "The resistivity times λ is 17.2 × 10⁻¹⁶ Ω m² in the ab plane and 26.3 along c, with a harmonic mean of 19.5."]}, "run_times": {"this_property": ["r²SCAN single point with band energies (12 atoms, 288 k-points, bands at 54 k-points): 36 s on 4 vCPUs (AMD EPYC).", "r²SCAN single point with band energies, 9 runs (12 atoms, 288 k-points): from 17 s (bands at 147 k-points) to 63 s (bands at 1,230 k-points) on 16 vCPUs (AMD EPYC), summing to 5.8 min.", "BoltzTraP2, band interpolation and Boltzmann transport, 5 runs (12 atoms, 8 bands): from 3 s (54 irreducible k-points) to 45 s (2,460 irreducible k-points) on 4 vCPUs (AMD EPYC), summing to 64 s.", "Together these used 99 vCPU-minutes."]}}